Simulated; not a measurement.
{"formula": "CsZnSnCl5", "space_group": "C2/c", "property": "relaxed structure and formation energy", "method": {"name": "r²SCAN+rVV10", "program": "dft"}, "notes": ["A learned potential took the relaxation's first steps, and DFT finished it. No distortion of lower symmetry was looked for, except any that an order of spins or orbitals brings, so the crystal may be unstable against one.", "The values with spin–orbit coupling rest on a further run, with no atom moved. All the others leave it out.", "The hull is built from a list of measured and predicted phases of these elements, in the same method. Most of those were relaxed by a learned potential and then loosely by DFT, which in a few left the potential's cell as it was.", "A label such as Cl1 counts that element's sites, in the structure's order.", "The formation energy is relative to bcc Cs, hcp Zn, grey Sn and Cl₂ molecules.", "Our list of phases has no other structure of this formula, so none was compared.", "The gap of a halide in r²SCAN+rVV10 is typically 25 to 35% too narrow, by our tests."], "structure": {"cell": {"a": 9.202, "b": 12.541, "c": 9.765, "beta": 114.91}, "sites": [["Cs", "4e", 0, 0.356, 0.25], ["Zn", "4e", 0, 0.6906, 0.25], ["Sn", "4a", 0, 0, 0], ["Cl", "4e", 0, 0.0917, 0.25], ["Cl", "8f", 0.109, 0.2109, 0.6226], ["Cl", "8f", 0.1825, 0.4139, 0.9356]], "relaxed_in": "r²SCAN+rVV10", "before_relaxation": {"source": "a calculated one from the Alexandria database", "space_group": "C2/c", "cell": {"a": 9.465, "b": 12.631, "c": 10.229, "beta": 114.48}, "sites": [["Cs", "4e", 0, 0.3461, 0.25], ["Zn", "4e", 0, 0.6891, 0.25], ["Sn", "4a", 0, 0, 0], ["Cl", "4e", 0, 0.0786, 0.25], ["Cl", "8f", 0.1028, 0.2114, 0.6217], ["Cl", "8f", 0.1824, 0.4194, 0.9189]]}}, "values": {"formation_energy_eV_per_atom": -1.564, "energy_above_hull_meV_per_atom": 61, "cohesive_energy_eV_per_atom": 3.13, "band_gap_eV": 2.66, "gap_is_direct": false, "least_direct_gap_eV": 2.86, "density_g_per_cm3": 3.21, "volume_Å3_per_atom": 31.94, "magnetic_order": "none", "formation_energy_with_spin_orbit_eV_per_atom": -1.56, "band_gap_with_spin_orbit_eV": 2.62, "least_direct_gap_with_spin_orbit_eV": 2.82, "dimensions_of_bonding": 3, "is_polar": false, "nearest_neighbours_Å": {"Zn–Cl": 2.27, "Sn–Cl": 2.7, "Cs–Cl": 3.31}, "neighbours": {"Cs": "9 Cl at 3.31 to 4.14 Å", "Zn": "4 Cl (2 at 2.27 and 2 at 2.29 Å) [ZnCl₄ tetrahedron, angles 103 to 114°]", "Sn": "6 Cl (2 at 2.70, 2 at 2.90 and 2 at 2.92 Å) [SnCl₆ octahedron, angles 82 to 98°]", "Cl1": "2 Sn at 2.70 Å (130° apart) and 1 Cs at 3.31 Å", "Cl2": "1 Zn at 2.27 Å, 1 Sn at 2.90 Å (Zn–Cl–Sn 125°) and 2 Cs at 3.38 and 3.81 Å", "Cl3": "1 Zn at 2.29 Å, 1 Sn at 2.92 Å (Zn–Cl–Sn 136°) and 2 Cs at 3.44 and 4.14 Å"}, "lowest_mixture_of_other_formulas": [{"formula": "CsSn2Cl5", "space_group": "I4/mcm", "share_of_atoms": 0.5, "formation_energy_eV_per_atom": -1.546, "structure_is_from": "the Materials Project"}, {"formula": "CsZn2Cl5", "space_group": "P31m", "share_of_atoms": 0.5, "formation_energy_eV_per_atom": -1.703, "structure_is_from": "our own calculations"}], "energy_above_that_mixture_meV_per_atom": 61}, "notes_on_the_results": {"notes": ["Through its 4 Cl, Zn shares corners with 4 Sn. Through its 6 Cl, Sn shares corners with 4 Zn and 2 Sn (Sn–Cl–Sn 130°). That count leaves out Cs.", "No moments survive from a start with parallel spins.", "The band gap is indirect, from the zone-boundary point k = (0, 1, 0) to Γ. The least direct gap lies at Γ. Here k is in the reciprocal axes of the conventional cell."], "on_the_method": {"known_error": "On compounds with a large volume per atom in our tests, it missed measured formation enthalpies by 0.06 eV per atom and volumes by 1.7% on average. Its competing phases and elements may have used any of our builds. Put on one zero, their energies agreed within 0.13 meV per atom in nine of ten, but about one magnetic run in fifty ended in another state."}}, "run_times": {"relaxation_and_ground_state": ["The learned potential PET-MAD, first guess at the structure, which DFT may not use (16 atoms): 13 s on 4 vCPUs (Intel Xeon).", "r²SCAN+rVV10 single point, 2 runs (16 atoms): 6 s (84 k-points) and 15 s (3×3×3 k-mesh, spin-polarised) on 16 vCPUs.", "r²SCAN+rVV10 single point (16 atoms, 16 k-points): 12 s on 4 vCPUs (Intel Xeon).", "r²SCAN+rVV10 relaxation (16 atoms, 3×3×3 k-mesh, 5 steps): 14 s on 16 vCPUs (Intel Xeon).", "r²SCAN+rVV10 single point with band energies, 2 runs (16 atoms, 3×3×3 k-mesh): 5 s (bands at 10 k-points) and 14 s (bands at 56 k-points) on 16 vCPUs.", "r²SCAN+rVV10+SOC single point with band energies (16 atoms, 16 k-points, bands at 11 k-points): 31 s on 16 vCPUs (AMD EPYC).", "Together these used 24 vCPU-minutes."]}}